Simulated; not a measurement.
{"formula": "In6GaSn2", "space_group": "C2/m", "property": "Mössbauer parameters", "of": {"nucleus": "119Sn"}, "method": {"name": "r²SCAN", "program": "dft", "known_error": "In our tests its isomer shifts missed 27 measured ones by 0.12 mm/s on average, and its splittings were typically a quarter off, and too large for tin(II)."}, "notes": ["The parameters are for atoms at rest. Velocities are for the γ ray of 23.87 keV. The splitting has the sign of eQVzz, for the excited level's tabulated quadrupole moment Q of −132 mb (Stone, IAEA, INDC(NDS)-0833, 2021).", "The isomer shift is against CaSnO₃ or SnO₂, from the density at the nucleus by a straight line that is fitted to the measured shifts of 27 sites. How well it ranks similar crystals hasn't been tested.", "Spin–orbit coupling is left out, which can move the gradients at and beside In and Sn. In our tests it moved some heavy elements' by next to nothing, and Bi's in Bi₂Se₃ by over half.", "The remaining notes are on the crystal's structure and ground state.", "r²SCAN puts grey tin, the reference for Sn, about 0.1 eV per atom too far below white tin, the metal (against the real difference in Mehl et al., arXiv:2010.07168). So a metal's formation energy can be about 0.1 eV too high for each Sn atom, as our fit to measured intermetallics also finds, with a wide scatter. That changes its energy above the hull only where elemental Sn is a competing phase."], "caution": "The crystal's structure or ground state is in some doubt; see the notes after the results.", "values": {"sites": {"Sn": {"isomer_shift_mm_per_s": 2.71, "quadrupole_splitting_mm_per_s": -0.49, "Vzz_1e21_V_per_m2": 5.96, "asymmetry": 0.01, "Vzz_axis": "at 73° to its shortest bond (to Ga)"}}}, "structure": {"cell": {"a": 11.668, "b": 4.354, "c": 10.336, "beta": 117.05}, "sites": [["In", "4i", 0.0341, 0, 0.3298], ["In", "4i", 0.3421, 0, 0.4277], ["In", "4i", 0.3514, 0, 0.117], ["Ga", "2a", 0, 0, 0], ["Sn", "4i", 0.3252, 0, 0.806]], "relaxed_in": "r²SCAN", "starting_structure": "a calculated one from the Alexandria database"}, "ground_state": {"method": "r²SCAN", "program": "dft", "energy_above_hull_meV_per_atom": 74, "magnetic_order": "none"}, "notes_on_the_results": {"notes": ["By Löwdin's projections, Sn's valence shell holds 1.52 s and 2.30 p electrons, of which the p orbital along the axis of Vzz holds 0.72 electrons, and the two across it 0.79 each on average. These counts move charge from anions to cations, so they compare only between sites with like neighbours, and to about 0.03 electron. In our tests an imbalance of under 0.2 electron followed the gradient poorly. In a few test crystals an s electron was worth about +3.6 mm/s of shift, and a p electron −0.4.", "The remaining notes are on the crystal's structure and ground state.", "The crystal's relaxation moved far from the starting structure."]}, "run_times": {"this_property": ["r²SCAN single point with electric field gradients, 2 runs (9 atoms): 35 s (864 k-points) and 42 s (1,920 k-points) on 16 vCPUs (Intel Xeon).", "r²SCAN single point (9 atoms, 432 k-points): 26 s on 16 vCPUs (Intel Xeon).", "Together these used 27 vCPU-minutes."]}}